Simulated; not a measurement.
{"formula": "ZrNi6Zn5", "space_group": "P2/m", "property": "Bader charges", "method": {"name": "r²SCAN, with Bader's analysis of the density", "program": "our DFT code", "known_error": "In our tests on over 100 crystals, our DFT code's and VASP's mean charges of an element differed by 0.01 e in the median, and by about 0.3 e at most, in perchlorates, where our DFT code's match a calculation with all the electrons."}, "notes": ["Sites are numbered by element in the order of the structure's list, and are given only where an element's atoms differ by 0.05 e or more.", "A Bader charge is not an oxidation state: in a salt it's usually smaller, and in an alloy it also counts how the atoms share the space.", "Our own script averages the atoms' charges, and gives any maximum of the density on a bond between two like atoms of a non-metal or metalloid to those atoms.", "Electrons between the atoms, as in an electride, count as an atom's unless the density has a maximum there."], "structure": {"cell": {"a": 4.272, "b": 5.522, "c": 6.363, "beta": 98.89}, "sites": [["Zr", "1a", 0, 0, 0], ["Ni", "2j", 0.5, 0.265, 0], ["Ni", "4o", 0.1536, 0.2591, 0.342], ["Zn", "1b", 0, 0.5, 0], ["Zn", "2m", 0.3581, 0, 0.6644], ["Zn", "2n", 0.3472, 0.5, 0.6711]], "relaxed_in": "r²SCAN", "starting_structure": "a calculated one from the Alexandria database"}, "values": {"mean_charges_e": {"Zr": 1.48, "Ni": -0.38, "Zn": 0.17}, "charges_of_unlike_sites_e": {"Ni1": -0.48, "Ni2": -0.33, "Zn1": 0.06, "Zn2": 0.14, "Zn3": 0.24}, "mean_basin_volumes_Å3": {"Zr": 12.4, "Ni": 12.8, "Zn": 11.8}}, "ground_state": {"method": "r²SCAN", "program": "our DFT code", "energy_above_hull_meV_per_atom": 50, "magnetic_order": "none"}, "run_times": {"this_property": ["Our DFT code, r²SCAN single point with Bader charges (12 atoms, 600 k-points): 34 s on 16 vCPUs (Intel Xeon)."]}}